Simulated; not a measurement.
{"material": "amorphous SiO₂/largely crystalline HfO₂ with an oxide layer of 75% W and 25% Ge", "family": "dipole layers between amorphous silica and largely crystalline hafnia", "design": {"dopant": "W", "codopant": "Ge", "share": 25}, "added_cations_1e14_per_cm2": {"Ge": 1.81, "W": 5.44}, "method": "Learned potentials made this structure. NEP89 quenched the two films, and PET-MAD relaxed them, and then, with every mass set to 25 u, melted the middle of the stack at 5000 K, held it at 3200 K for 4.5 ps, cooled it to 1400 K in 9 ps and then to 100 K, and relaxed it. r²SCAN at 500 eV (PAW, Γ point, dipole correction) then relaxed it for up to 12 steps, towards 0.12 eV/Å. Atoms tagged 0 stayed where the potentials put them, and those tagged 2 moved as one body. The undoped stacks' and crystalline oxides' values were calculated beforehand in the DFT code, with the same PAW files. A threshold shift is the vacuum step of a blank, which is the same stack with a layer of HfO₂, less this stack's.", "check_against_measurements": "This method missed its check: for six elements, differences between mean shifts were 0.32 V off, where 0.25 was allowed and predicting no change gives 0.44. That supports a large change's direction, and not its size. The other quantities are unchecked. No measured shift was compared for Ge. No measured shift was compared for W.", "limits": "There is no silicon channel, gate metal or fixed charge, and the layer was put at the interface by hand. The potentials have no explicit long-range electrostatics. PET-MAD's energies favour large dipoles more than r²SCAN's do, so it probably exaggerates differences between layers. The slab's free faces can set its gap. The melt's height is fixed by an assumed volume for each oxide, which the added thickness mostly repeats.", "note": "This is one small glass. Its step scatters from glass to glass by 0.6 to 1.2 V, depending on the layer, so only the mean of many is a prediction. A state's shares are as the DFT code divides it among the atoms, and another division would give other shares.", "zero_of_the_shifts": "The blank only adds HfO₂ to HfO₂, which should shift nothing, yet its vacuum step lies 0.26 ± 0.05 V from that of the stack with no layer, for an unknown cause. So the zero of these shifts is unsure by about that much, and those from the blank were mostly more negative than the measured ones.", "threshold_shift_of_all_cells_V": {"mean": -0.291, "standard_error": 0.09, "cells": 120, "mean_from_the_stack_with_no_layer": -0.028}, "r2SCAN": {"vacuum_step_hafnia_less_silica_eV": -1.134, "slab_gap_eV": 2.757, "highest_filled_state_shares": {"O": 0.95, "Si": 0.0, "Hf": 0.05, "W": 0.0, "Ge": 0.0}, "lowest_empty_state_shares": {"O": 0.39, "Si": 0.02, "Hf": 0.0, "W": 0.58, "Ge": 0.01}, "threshold_shift_V": -0.865, "largest_force_left_eV_per_angstrom": 0.107, "dopants": {"Ge": {"effective_coordination_number": 3.99, "oxygen_bond_angstrom": 1.739, "share_of_its_oxygens_on_Si": 0.12, "share_of_its_oxygens_on_Hf": 0.38}, "W": {"effective_coordination_number": 4.34, "oxygen_bond_angstrom": 1.829, "share_of_its_oxygens_on_Si": 0.11, "share_of_its_oxygens_on_Hf": 0.56}}, "Si_O_Si_bridges": 46, "oxygens_on_one_Si": 4, "O_O_bonds": 0}, "HSE06_on_that_structure": {"vacuum_step_hafnia_less_silica_eV": -1.245, "slab_gap_eV": 3.887}, "structure_from_the_learned_potentials": {"cell_angstrom": [10.5, 10.5, 30.0], "elements": "O O O O Si O O Si O O O Si O O Si O O Si O O O O O O O O O O Si O Si O Si O O Si O Si O O O O Si O Si O O Si O O Si Si Si O O Si O O O O O Si Si O Si Si O Si Si Si O O O O O O O O O O O Hf Hf O Hf Hf O O O O O O O O O O O O O Hf O Hf O Hf O O O Hf O O O O Hf O O O O O Hf O Hf O Hf Hf Hf Hf Hf Hf Hf Hf O O O Hf Hf O O Hf O O O Hf O Hf O O O O O W Ge O O O O W O O O W W O O W O O W O O O O Ge O O", "tags": "101111010100111100110011010010011000100010010101010101110000000101001001112111112221212111222121222222121211122211112212112111112122122222221112111111111111111111111111111111", "positions_angstrom": [[0.919, 1.944, 9.716], [8.316, 8.392, 5.235], [4.938, 3.967, 11.496], [1.882, 0.158, 11.979], [2.686, 1.021, 13.092], [7.954, 4.81, 12.046], [6.318, 6.711, 5.057], [5.007, 2.334, 11.448], [1.421, 1.264, 5.31], [6.722, 0.328, 9.826], [6.534, 1.057, 5.736], [5.37, 5.598, 5.748], [4.518, 9.384, 10.177], [4.253, 4.999, 9.293], [8.705, 8.833, 11.304], [10.224, 3.429, 11.8], [9.181, 1.003, 5.377], [1.27, 0.757, 8.608], [7.855, 10.016, 12.02], [9.012, 1.36, 10.749], [0.269, 9.429, 5.511], [5.67, 9.144, 5.543], [8.161, 7.427, 11.89], [3.36, 7.457, 8.892], [2.613, 5.385, 7.352], [6.528, 5.853, 10.309], [7.86, 4.992, 7.913], [8.038, 2.604, 7.093], [5.023, 5.361, 10.659], [3.978, 0.631, 5.511], [2.709, 4.539, 5.967], [9.15, 6.043, 9.968], [3.68, 7.987, 10.397], [3.137, 3.019, 6.264], [5.168, 0.045, 7.809], [8.206, 8.943, 8.136], [1.296, 9.915, 9.494], [0.126, 0.5, 5.894], [1.202, 4.577, 5.375], [2.591, 0.856, 7.681], [4.071, 1.661, 12.563], [9.595, 8.329, 7.557], [6.825, 8.054, 5.818], [4.369, 6.752, 11.229], [2.78, 1.459, 6.18], [4.563, 1.603, 10.031], [8.992, 4.563, 5.573], [7.931, 6.086, 11.042], [10.44, 6.802, 5.583], [6.575, 1.951, 11.812], [10.389, 5.257, 6.056], [1.278, 9.481, 11.068], [3.793, 6.082, 8.192], [10.294, 9.033, 11.52], [9.345, 3.51, 9.413], [7.531, 0.829, 11.127], [3.939, 5.173, 5.08], [8.042, 10.459, 7.57], [7.034, 8.044, 7.447], [0.086, 0.824, 7.506], [4.993, 6.322, 7.149], [9.786, 8.22, 5.942], [7.77, 4.099, 6.563], [8.337, 8.809, 9.722], [9.235, 4.966, 8.782], [5.167, 0.193, 9.42], [6.305, 4.276, 5.905], [5.329, 0.082, 6.186], [10.075, 2.532, 10.43], [7.97, 1.132, 6.458], [10.423, 5.112, 7.69], [2.302, 8.244, 11.188], [7.452, 8.392, 14.544], [1.802, 2.547, 19.637], [5.734, 7.113, 24.889], [9.79, 7.136, 21.343], [4.367, 3.277, 21.303], [4.864, 5.309, 19.604], [7.128, 10.44, 21.013], [3.747, 6.962, 15.546], [8.497, 1.861, 23.127], [1.777, 8.858, 24.516], [4.363, 0.11, 23.416], [6.936, 7.618, 20.661], [9.61, 3.612, 23.416], [6.404, 5.586, 20.818], [5.775, 5.356, 22.933], [10.159, 4.302, 18.67], [2.086, 5.232, 20.314], [4.632, 2.05, 19.069], [8.176, 7.108, 24.942], [2.924, 0.109, 24.94], [3.248, 5.36, 23.128], [9.301, 2.104, 17.02], [0.483, 7.111, 24.888], [7.107, 1.504, 18.82], [5.734, 3.609, 24.891], [0.526, 8.858, 22.93], [2.925, 3.609, 24.943], [1.776, 5.359, 24.515], [8.176, 0.109, 24.94], [7.029, 8.858, 24.517], [4.196, 9.639, 16.697], [1.777, 1.857, 24.516], [1.718, 8.921, 16.657], [0.525, 5.36, 22.929], [3.545, 1.372, 16.745], [0.218, 8.762, 20.634], [9.895, 3.587, 21.258], [3.247, 1.86, 23.127], [8.499, 8.858, 23.126], [8.496, 5.36, 23.126], [0.639, 2.778, 17.752], [9.886, 9.374, 18.855], [6.931, 3.466, 20.699], [0.906, 3.291, 15.887], [8.175, 3.611, 24.943], [5.775, 1.851, 22.934], [5.795, 1.787, 20.752], [0.524, 1.85, 22.932], [5.322, 0.74, 17.603], [2.139, 8.626, 20.461], [7.027, 1.857, 24.518], [0.065, 7.921, 17.36], [3.483, 3.757, 19.534], [10.416, 5.471, 20.372], [0.415, 1.899, 20.887], [8.785, 0.437, 17.919], [4.362, 3.61, 23.42], [3.067, 6.969, 19.978], [2.925, 7.109, 24.941], [5.775, 8.857, 22.933], [7.293, 4.206, 17.552], [9.613, 0.11, 23.414], [7.028, 5.359, 24.518], [3.247, 8.859, 23.126], [0.484, 3.611, 24.885], [4.362, 7.111, 23.417], [5.735, 0.11, 24.889], [0.484, 0.11, 24.888], [10.167, 0.092, 21.316], [8.302, 3.421, 19.154], [1.14, 6.33, 16.395], [9.613, 7.11, 23.414], [1.72, 2.287, 13.402], [4.553, 7.345, 21.271], [3.507, 7.17, 18.097], [8.812, 7.048, 16.738], [5.406, 9.543, 19.138], [7.696, 8.42, 16.218], [4.428, 7.922, 16.841], [9.4, 2.371, 14.046], [7.565, 4.144, 14.549], [2.716, 4.274, 17.595], [0.722, 0.505, 15.2], [9.129, 4.035, 13.242], [7.038, 10.104, 17.028], [5.017, 4.656, 15.985], [3.02, 0.142, 14.421], [2.294, 0.101, 16.23], [5.929, 9.145, 20.816], [6.14, 7.602, 16.924], [6.097, 2.066, 16.158], [2.699, 5.495, 16.116], [9.647, 1.78, 19.372], [9.317, 9.469, 16.448], [6.517, 3.787, 15.999], [0.519, 7.036, 19.111], [1.252, 0.819, 17.599], [4.605, 0.047, 21.345], [10.128, 5.21, 13.908], [0.532, 2.143, 14.663], [8.261, 5.365, 19.968], [2.57, 4.755, 14.606]]}, "structure_after_r2SCAN": {"cell_angstrom": [10.5, 10.5, 30.0], "elements": "O O O O Si O O Si O O O Si O O Si O O Si O O O O O O O O O O Si O Si O Si O O Si O Si O O O O Si O Si O O Si O O Si Si Si O O Si O O O O O Si Si O Si Si O Si Si Si O O O O O O O O O O O Hf Hf O Hf Hf O O O O O O O O O O O O O Hf O Hf O Hf O O O Hf O O O O Hf O O O O O Hf O Hf O Hf Hf Hf Hf Hf Hf Hf Hf O O O Hf Hf O O Hf O O O Hf O Hf O O O O O W Ge O O O O W O O O W W O O W O O W O O O O Ge O O", "tags": "101111010100111100110011010010011000100010010101010101110000000101001001112111112221212111222121222222121211122211112212112111112122122222221112111111111111111111111111111111", "positions_angstrom": [[0.96, 1.976, 9.675], [8.316, 8.392, 5.235], [4.901, 3.932, 11.508], [2.038, 0.06, 12.086], [2.914, 0.893, 13.178], [8.247, 4.854, 12.26], [6.318, 6.711, 5.057], [5.078, 2.312, 11.432], [1.421, 1.264, 5.31], [6.721, 0.26, 9.822], [6.534, 1.057, 5.736], [5.37, 5.598, 5.748], [4.495, 9.391, 10.171], [4.336, 5.026, 9.287], [8.758, 8.842, 11.306], [10.318, 3.248, 11.834], [9.181, 1.003, 5.377], [1.27, 0.757, 8.608], [7.906, 10.037, 12.01], [9.055, 1.292, 10.612], [0.269, 9.429, 5.511], [5.67, 9.144, 5.543], [8.217, 7.442, 11.904], [3.36, 7.456, 8.883], [2.613, 5.385, 7.352], [6.633, 5.694, 10.495], [7.86, 4.992, 7.913], [8.038, 2.604, 7.093], [5.073, 5.333, 10.686], [3.978, 0.631, 5.511], [2.709, 4.539, 5.967], [9.181, 6.027, 9.989], [3.7, 7.974, 10.387], [3.137, 3.019, 6.264], [5.168, 0.045, 7.809], [8.206, 8.943, 8.136], [1.334, 9.955, 9.552], [0.126, 0.5, 5.894], [1.202, 4.577, 5.375], [2.591, 0.856, 7.681], [4.268, 1.526, 12.572], [9.595, 8.329, 7.557], [6.825, 8.054, 5.818], [4.453, 6.766, 11.196], [2.78, 1.459, 6.18], [4.602, 1.609, 10.015], [8.992, 4.563, 5.573], [8.053, 6.029, 11.163], [10.44, 6.802, 5.583], [6.683, 2.005, 11.707], [10.389, 5.257, 6.056], [1.345, 9.474, 11.116], [3.793, 6.082, 8.192], [10.343, 9.065, 11.55], [9.355, 3.526, 9.449], [7.58, 0.811, 11.064], [3.939, 5.173, 5.08], [8.042, 10.459, 7.57], [7.034, 8.044, 7.447], [0.086, 0.824, 7.506], [4.993, 6.322, 7.149], [9.786, 8.22, 5.942], [7.77, 4.099, 6.563], [8.389, 8.815, 9.721], [9.235, 4.966, 8.782], [5.167, 0.184, 9.417], [6.305, 4.276, 5.905], [5.329, 0.082, 6.186], [10.104, 2.498, 10.399], [7.97, 1.132, 6.458], [10.423, 5.112, 7.69], [2.314, 8.186, 11.174], [7.998, 8.231, 14.758], [2.32, 2.348, 19.849], [6.274, 6.938, 25.108], [10.318, 6.956, 21.554], [4.89, 3.092, 21.505], [5.379, 5.108, 19.799], [7.658, 10.247, 21.223], [4.266, 6.726, 15.751], [9.037, 1.686, 23.346], [2.317, 8.683, 24.735], [4.903, -0.065, 23.635], [7.445, 7.429, 20.888], [10.151, 3.437, 23.635], [6.914, 5.379, 21.014], [6.315, 5.181, 23.152], [10.663, 4.125, 18.879], [2.606, 5.045, 20.515], [5.131, 1.842, 19.259], [8.716, 6.933, 25.161], [3.464, -0.066, 25.159], [3.788, 5.185, 23.347], [9.723, 2.005, 17.305], [1.024, 6.936, 25.107], [7.606, 1.299, 19.053], [6.274, 3.434, 25.11], [1.066, 8.683, 23.15], [3.465, 3.434, 25.162], [2.316, 5.184, 24.734], [8.716, -0.066, 25.159], [7.569, 8.683, 24.736], [4.712, 9.442, 16.837], [2.317, 1.682, 24.735], [2.218, 8.767, 16.794], [1.065, 5.185, 23.148], [4.031, 1.163, 16.869], [0.745, 8.583, 20.855], [10.442, 3.422, 21.481], [3.788, 1.686, 23.346], [9.039, 8.684, 23.346], [9.036, 5.185, 23.345], [1.168, 2.632, 17.962], [10.433, 9.204, 19.07], [7.457, 3.277, 20.887], [1.277, 3.144, 16.077], [8.715, 3.436, 25.162], [6.315, 1.676, 23.153], [6.319, 1.602, 20.946], [1.064, 1.675, 23.151], [5.804, 0.502, 17.818], [2.663, 8.434, 20.686], [7.567, 1.682, 24.737], [0.597, 7.758, 17.571], [3.99, 3.555, 19.754], [10.921, 5.295, 20.568], [0.928, 1.724, 21.104], [9.315, 0.263, 18.136], [4.902, 3.436, 23.639], [3.588, 6.782, 20.191], [3.465, 6.934, 25.16], [6.316, 8.682, 23.152], [7.728, 4.031, 17.727], [10.153, -0.065, 23.633], [7.568, 5.184, 24.737], [3.788, 8.684, 23.345], [1.024, 3.436, 25.104], [4.903, 6.936, 23.636], [6.275, -0.065, 25.108], [1.024, -0.065, 25.107], [10.69, -0.087, 21.534], [8.811, 3.234, 19.301], [1.676, 6.153, 16.622], [10.153, 6.935, 23.633], [1.988, 2.168, 13.548], [5.068, 7.148, 21.487], [4.034, 6.998, 18.312], [9.346, 6.884, 16.952], [5.922, 9.345, 19.349], [8.216, 8.245, 16.438], [4.927, 7.729, 17.023], [9.728, 2.228, 14.2], [7.884, 3.974, 14.711], [3.135, 4.026, 17.804], [1.111, 0.392, 15.399], [9.384, 3.873, 13.361], [7.561, 9.916, 17.26], [5.381, 4.392, 16.245], [3.348, 0.011, 14.492], [2.739, -0.042, 16.346], [6.454, 8.959, 21.038], [6.65, 7.418, 17.102], [6.593, 1.843, 16.373], [3.202, 5.268, 16.317], [10.174, 1.606, 19.588], [9.837, 9.3, 16.671], [6.917, 3.577, 16.21], [1.048, 6.866, 19.319], [1.72, 0.66, 17.752], [5.138, -0.133, 21.561], [10.494, 4.958, 13.997], [0.851, 2.021, 14.853], [8.763, 5.181, 20.146], [3.02, 4.551, 14.805]]}, "run_times": ["melt and quench of 2 cells with the learned potential PET-MAD, 64 runs (174 atoms): 2,269 to 6,109 s each on 4 vCPUs (AMD EPYC, Intel Xeon).", "r²SCAN relaxation, 127 runs (174 atoms): 127 to 1,361 s each on 16 vCPUs (AMD EPYC, Intel Xeon).", "HSE06 single point, 4 runs (174 atoms): 421 to 807 s each on 16 vCPUs (AMD EPYC, Intel Xeon)."]}